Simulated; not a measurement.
{"formula": "Sc6Rh5Cu", "space_group": "Immm", "property": "electric field gradients and quadrupole couplings", "method": {"name": "r²SCAN", "program": "dft", "known_error": "In our tests on 74 crystals, 83 quadrupole couplings of various elements lay typically 10% from the measured ones, and within 25% four times in five, though small ones can be far off."}, "notes": ["The gradients are for atoms at rest. Vzz is the tensor's principal value of largest size. A coupling is the size of eQVzz/h, for the isotope's tabulated quadrupole moment Q (Stone, IAEA, INDC(NDS)-0833, 2021). A site's number counts its element's sites in the structure's order."], "caution": "Some of these results are doubtful; see the notes after them.", "values": {"sites": {"Sc1": {"Vzz_1e21_V_per_m2": -1.25, "asymmetry": 0.61, "isotope": "45Sc", "quadrupole_coupling_size_MHz": 6.63, "highest_NQR_line_MHz": 1.37}, "Sc2": {"Vzz_1e21_V_per_m2": 0.81, "asymmetry": 0.74, "isotope": "45Sc", "quadrupole_coupling_size_MHz": 4.33, "highest_NQR_line_MHz": 0.874}, "Rh1": {"Vzz_1e21_V_per_m2": 1.56, "asymmetry": 0.53}, "Rh2": {"Vzz_1e21_V_per_m2": -0.98, "asymmetry": 0.12}, "Rh3": {"Vzz_1e21_V_per_m2": 1.5, "asymmetry": 0.87}, "Cu": {"Vzz_1e21_V_per_m2": 0.52, "asymmetry": 0.31, "Vzz_axis": "along b", "isotope": "63Cu", "quadrupole_coupling_size_MHz": 2.74, "highest_NQR_line_MHz": 1.39}}}, "structure": {"cell": {"a": 4.562, "b": 6.377, "c": 13.716}, "sites": [["Sc", "4g", 0, 0.2489, 0], ["Sc", "8l", 0, 0.2501, 0.3325], ["Rh", "2b", 0, 0.5, 0.5], ["Rh", "4i", 0, 0, 0.1659], ["Rh", "4j", 0.5, 0, 0.3333], ["Cu", "2c", 0.5, 0.5, 0]], "relaxed_in": "r²SCAN", "starting_structure": "a calculated one from the Alexandria database"}, "ground_state": {"method": "r²SCAN", "program": "dft", "energy_above_hull_meV_per_atom": 14, "magnetic_order": "none"}, "notes_on_the_results": {"notes": ["By Löwdin's projections, Cu's d orbitals hold 9.71 electrons, and dxy + dx²−y² − (dxz + dyz)/2 − dz² is +0.01, with z along the axis of Vzz. These counts move charge from anions to cations, so they compare only between sites with like neighbours, and to about 0.03 electron. A positive imbalance makes Vzz more positive, but uneven p orbitals, which aren't counted, often outweigh it.", "At Sc1, Sc2, Rh1, Rh2 and Rh3, a coarser mesh of k-points may change the gradient by up to a quarter, or by 0.04 × 10²¹ V/m² where it is small.", "Where the asymmetry is near 1, Vzz's sign and axis say little."]}, "run_times": {"this_property": ["r²SCAN single point with electric field gradients, 2 runs (12 atoms): 12 s (480 k-points) and 18 s (960 k-points) on 16 vCPUs (AMD EPYC).", "r²SCAN single point (12 atoms, 480 k-points): 16 s on 16 vCPUs (AMD EPYC).", "Together these used 12 vCPU-minutes."]}}